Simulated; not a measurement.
{"formula": "MgZr2", "space_group": "R-3m", "property": "orbital make-up of the electronic states", "method": {"name": "r²SCAN, with Löwdin's projections of the states", "program": "our DFT code", "known_error": "In our tests on 61 crystals, our DFT code and VASP agreed within 0.05 eV on a centre and 1 point on a share nine times in ten, but another choice of orbitals often changes a share by 10 to 60% of itself, and typically moves a centre by 0.1 eV, or by 0.3 for an early metal's d and 0.7 for a metal's p."}, "notes": ["Our DFT code projects the states on free atoms' orbitals, made orthogonal by Löwdin's method, and our own script averages over energy, so counts and shares are approximate.", "A shell's centre is the mean energy of the middle 80% of its filled states, over all its element's atoms, and its marks are the means around their 10% and 90% points. Its count includes its share of the bonds, so a formally empty shell has one too.", "Energies are from the Fermi level, and states are counted down to −17 eV. A shell may have gaps between its marks, so its centre is a mean and needn't be a level. Weight in a distant band can pull a mark far out, and the centre too.", "Densities of states are of both spins, and are converged to about 5%, except beside narrow peaks and in dips. Those at the Fermi level are averaged over about 0.1 eV, so beside a steep edge they take in its tail.", "The rest of the states lies in shells that aren't named, such as most elements' outer s, or in no orbital, as between the atoms. Most metals' empty p shells aren't projected on, so their neighbours' counts and shares take in part of that weight.", "The remaining notes are on the crystal's structure and ground state.", "A real form can lie above another if it is made at high pressure or temperature. DFT can also misrank two forms, as r²SCAN puts rutile above anatase, and hcp Co above bcc."], "caution": "The crystal's structure or ground state is in some doubt; see the notes after the results.", "structure": {"cell": {"a": 3.237, "c": 23.326}, "sites": [["Mg", "3a", 0, 0, 0], ["Zr", "6c", 0, 0, 0.2193]], "relaxed_in": "r²SCAN", "starting_structure": "a calculated one from the Materials Project"}, "values": {"filled_shells": {"Zr 4d": {"electrons_per_atom": 3.2, "centre_eV": -1.5, "lower_mark_eV": -2.8, "upper_mark_eV": -0.4}}, "states_at_the_fermi_level_per_eV_per_atom": 0.45, "mean_states_per_eV_per_atom_in_ranges_from_the_fermi_level": {"−1.5 to 0 eV": 0.95, "−0.3 to 0 eV": 0.61, "0 to 0.3 eV": 0.61, "0 to 1.5 eV": 1.25}, "shares_at_the_fermi_level_percent": {"Zr 4d": 85, "the rest": 15}, "states_at_the_fermi_level_per_eV_per_atom_of_its_element": {"Zr 4d": 0.58}}, "ground_state": {"method": "r²SCAN", "program": "our DFT code", "energy_above_hull_meV_per_atom": 57, "magnetic_order": "none"}, "notes_on_the_results": {"notes": ["Within 1.5 eV of the Fermi level the density of states, per eV and atom and averaged over about 0.1 eV, is highest (1.67) at +0.95 eV. Within 1.5 eV of the Fermi level it is lowest (0.45) at the Fermi level.", "The remaining notes are on the crystal's structure and ground state.", "Another structure of this formula, one built by analogy in space group I4/mmm, lies 44 meV per atom below the crystal."]}, "run_times": {"this_property": ["Our DFT code, r²SCAN single point with density of states (3 atoms, 13×13×13 k-mesh, 23×23×23 k-mesh for the density of states): 10 s on 16 vCPUs (AMD EPYC)."]}}